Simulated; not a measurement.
{"formula": "Ba2CuHfSe5", "space_group": "Cmc2_1", "property": "orbital make-up of the electronic states", "method": {"name": "r²SCAN+rVV10, with Löwdin's projections of the states", "program": "our DFT code", "known_error": "In our tests on 61 crystals, our DFT code and VASP agreed within 0.05 eV on a centre and 1 point on a share nine times in ten, but another choice of orbitals often changes a share by 10 to 60% of itself, and typically moves a centre by 0.1 eV, or by 0.3 for an early metal's d and 0.7 for a metal's p."}, "notes": ["Our DFT code projects the states on free atoms' orbitals, made orthogonal by Löwdin's method, and our own script averages over energy, so counts and shares are approximate.", "A shell's centre is the mean energy of the middle 80% of its filled states, over all its element's atoms, and its marks are the means around their 10% and 90% points. Its count includes its share of the bonds, so a formally empty shell has one too.", "Energies are from the Fermi level, and states are counted down to −12 eV, or −17 for Ba 5p, Hf 5d and Se 4p. A shell may have gaps between its marks, so its centre is a mean and needn't be a level. Weight in a distant band can pull a mark far out, and the centre too.", "Densities of states are of both spins, and are converged to about 5%, except beside narrow peaks and in dips. Those at the Fermi level are averaged over about 0.1 eV, so beside a steep edge they take in its tail.", "The rest of the states lies in shells that aren't named, such as most elements' outer s, or in no orbital, as between the atoms. Most metals' empty p shells aren't projected on, so their neighbours' counts and shares take in part of that weight.", "The empty d shell of Ba is projected on for the shares, and not for the counts.", "The d shell of Ba is wide enough to take in part of the neighbours' states, so its weight at the Fermi level can be too high.", "These states are calculated without spin–orbit coupling, which would split Ba 5p, Hf 5d and Se 4p."], "structure": {"cell": {"a": 4.067, "b": 18.42, "c": 12.963}, "sites": [["Ba", "4a", 0, 0.1212, 0], ["Ba", "4a", 0, 0.1236, 0.3668], ["Cu", "4a", 0, 0.4373, 0.2625], ["Hf", "4a", 0, 0.1962, 0.6768], ["Se", "4a", 0, 0.0483, 0.6671], ["Se", "4a", 0, 0.3005, 0.0391], ["Se", "4a", 0, 0.3047, 0.3182], ["Se", "4a", 0, 0.3385, 0.6822], ["Se", "4a", 0, 0.4989, 0.422]], "relaxed_in": "r²SCAN+rVV10", "starting_structure": "a calculated one from the Alexandria database"}, "values": {"filled_shells": {"Ba 5p": {"electrons_per_atom": 6.0, "centre_eV": -12.48, "lower_mark_eV": -13.4, "upper_mark_eV": -11.4}, "Cu 3d": {"electrons_per_atom": 9.6, "centre_eV": -2.28, "lower_mark_eV": -3.4, "upper_mark_eV": -0.7}, "Hf 5d": {"electrons_per_atom": 2.6, "centre_eV": null, "lower_mark_eV": null, "upper_mark_eV": -1.5}, "Se 4p": {"electrons_per_atom": 5.0, "centre_eV": -2.3, "lower_mark_eV": -4.1, "upper_mark_eV": -0.6}}, "states_at_the_fermi_level_per_eV_per_atom": 0.42, "mean_states_per_eV_per_atom_in_ranges_from_the_fermi_level": {"−1.5 to 0 eV": 0.83, "−0.3 to 0 eV": 0.44, "0 to 0.3 eV": 0.31, "0 to 1.5 eV": 0.11}, "shares_at_the_fermi_level_percent": {"Se 4p": 69, "Cu 3d": 22, "Hf 5d": 3, "Ba 5d": 3, "the rest": 3}, "states_at_the_fermi_level_per_eV_per_atom_of_its_element": {"Ba 5d": 0.052, "Cu 3d": 0.83, "Hf 5d": 0.11, "Se 4p": 0.51}}, "ground_state": {"method": "r²SCAN+rVV10", "program": "our DFT code", "energy_above_hull_meV_per_atom": 60, "magnetic_order": "none"}, "notes_on_the_results": {"notes": ["Part of Hf 5d lies far down, among the s bands, which pull its lower mark down to −10.6 eV, and can pull its centre too, which comes out at −3.50 eV, so neither is given as a value.", "Within 1.5 eV of the Fermi level the density of states, per eV and atom and averaged over about 0.1 eV, is highest (1.29) at −1.30 eV. Unaveraged, it is under 0.002, as in a gap or a very light band, from about +0.53 to +0.78 eV."]}, "run_times": {"this_property": ["Our DFT code, r²SCAN+rVV10 single point with density of states, 2 runs (18 atoms, 243 k-points, 1,445-point k-mesh for the density of states): 5.2 to 5.3 min each on 16 vCPUs (AMD EPYC).", "Of these, the runs added for the analysis of the shells (methods run: r²SCAN+rVV10) used 85 vCPU-minutes.", "Of these, the runs added for the analysis of the Fermi level (methods run: r²SCAN+rVV10) used 84 vCPU-minutes.", "A calculation may also rest on runs that weren't added for it."]}}